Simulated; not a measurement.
{"material": "ErH₂ on AlGaAs₂(001)", "family": "metallic compounds on III–V and II–VI semiconductors", "design": {"semiconductor": "AlGaAs2", "face": "(001)", "contact": "ErH2"}, "name": "ErH₂ on AlGaAs₂(001)", "semiconductor": "AlGaAs2", "semiconductor_face": "(001)", "contact": "ErH2", "contact_structure": "relaxed from COD 9009012", "contact_space_group": "Fm-3m", "spin": "none, so any magnetic order is left out", "terminating_element": null, "segregated_element": null, "method": "Periodic cells of alternating semiconductor and contact, each with two interfaces and its own orientation of the contact, which takes the strain. The learned potential PET-MAD chose each cell's endings and arrangement. Our DFT code then relaxed all but the semiconductor's middle in r²SCAN (PAW, 480 eV). A barrier joins r²SCAN's Fermi level to the bulk's HSE06 band edges through the electrostatic potential in that middle, with spin–orbit coupling in the valence edge. It and the interface energy are means of the cell's two interfaces. The interface energy is against the bulk semiconductor and the strained contact, whose strain energy is the learned potential's, at the chemical potentials given, which are in the middle of any range that is left free, and against the pure element for any added atoms. That with no reservoir has each cell at the potentials that favour it least, of those that the two crystals allow with the difference between the two mixed elements held as given. A relaxation has settled once its forces are under 0.12 eV/Å and the next step promises under 0.03 eV, or once they are under 0.35 eV/Å and two steps have gained under 0.03 eV.", "check_against_measurements": {"summary": "This method failed its comparison with measurements on such contacts. Against 47 published barriers of cleanly laid contacts on III–V crystals, nearly all pure metals and two on an antimony-covered face, it was 0.30 eV off (root mean square), and 0.19 eV too low on average. The difference between two contacts on one crystal was 0.22 eV off, which is worse than the 0.17 eV of predicting none, though the difference between two semiconductors under one metal did beat that. These compounds, the ordered alloys and interface energies are unchecked. So these values are this method's, and aren't known to be a real contact's.", "properties": {}}, "known_limit": "Where our DFT code holds a lanthanide's 4f shell in the core, it uses pslibrary's PAW files with an added f projector. That projector was set by agreement with VASP, so a repeat in VASP isn't wholly independent.", "notes": ["arsenic's chemical potential is against its layers as r²SCAN relaxed them, which lie much further apart than in grey arsenic", "the 4f electrons of Er are held in the core, as for a trivalent atom", "every interface is clean and at 0 K; the search lets the outer 3 to 4 Å of each crystal mix, which for a reactive metal can take up most or all of the contact, as that may be only 11 Å thick", "the search is short and can miss the lowest arrangement, and the barriers have no image lowering or band bending", "the k-mesh is shifted to leave out the zone's centre, so states at a band's very edge aren't sampled; a negative barrier means that the Fermi level lies in the band, and its size is rough", "VASP supplied the band edges' small steps from the k-mesh to the true extrema, and the spin–orbit shift", "the learned potential was given Y in place of Er", "the two mixed elements' chemical potentials differ as the energies of formation of AlAs and GaAs do, or as nearly as the contact allows", "AlGaAs₂ is an ordered crystal, which stands for the alloy with equal parts", "a parent compound's calculated gap is 0.2 to 0.4 eV too narrow, so this crystal's is probably narrower than the real alloy's"], "caution": "Some of these results are doubtful; see the notes after them.", "electron_barrier_eV": 0.56, "hole_barrier_eV": 1.18, "hse06_band_gap_eV": 1.74, "interface_energy_J_per_m2": -0.04, "interface_energy_with_no_reservoir_J_per_m2": 1.29, "values_are": "means over the cells", "cells_without_a_result": 0, "barrier_standard_error_eV": 0.38, "barrier_standard_error_is": "from the difference between a cell's two interfaces", "chemical_potentials_against_the_elements_eV": {"Al": -0.79, "Ga": -0.45, "As": -0.45, "Er": -1.21, "H": -0.61}, "cells": [{"contact_face": "(100)", "contact_strains_percent": [-0.4, -0.4], "area_angstrom2": 64.5, "formula": "H50Al16As37Er32Ga16", "electron_barrier_eV": 0.56, "hole_barrier_eV": 1.18, "interface_energy_J_per_m2": -0.04, "rough_electron_barriers_at_the_semiconductors_upper_and_lower_faces_from_the_field_in_its_middle_eV": [0.18, 0.94], "k_mesh": [4, 4, 1], "largest_force_eV_per_angstrom": 0.064, "relaxation_settled": true, "thickest_mixed_layer_angstrom": 2.2, "contact_atoms": 82, "contact_atoms_over_3.6_angstrom_from_the_semiconductors": 50, "structure_from_the_learned_potential": {"lattice_angstrom": [[8.029, 0.0, 0.0], [0.0, 8.029, 0.0], [-2.791, 2.323, 40.63]], "species": ["Er", "Er", "Er", "Er", "Er", "H", "H", "H", "H", "H", "H", "H", "H", "H", "H", "Er", "Er", "Er", "Er", "Er", "As", "As", "As", "As", "As", "Al", "Al", "Al", "Al", "As", "As", "As", "As", "Ga", "Ga", "Ga", "Ga", "As", "As", "As", "As", "Al", "Al", "Al", "Al", "As", "As", "As", "As", "Ga", "Ga", "Ga", "Ga", "As", "As", "As", "As", "Al", "Al", "Al", "Al", "As", "As", "As", "As", "Ga", "Ga", "Ga", "Ga", "As", "As", "As", "As", "Al", "Al", "Al", "Al", "As", "As", "As", "As", "Ga", "Ga", "Ga", "Ga", "Er", "Er", "As", "As", "As", "As", "Er", "Er", "Er", "Er", "Er", "H", "H", "H", "H", "H", "H", "H", "H", "H", "H", "Er", "Er", "Er", "Er", "Er", "H", "H", "H", "H", "H", "H", "H", "H", "H", "H", "Er", "Er", "Er", "Er", "Er", "H", "H", "H", "H", "H", "H", "H", "H", "H", "H", "Er", "Er", "Er", "Er", "Er", "H", "H", "H", "H", "H", "H", "H", "H", "H", "H"], "cartesian_positions_angstrom": [[1.955, 8.03, -16.098], [5.18, 1.628, -16.064], [0.372, 3.218, -16.057], [6.764, 6.446, -16.06], [3.545, 4.849, -16.049], [7.595, 4.848, -14.774], [3.566, 0.799, -14.763], [6.83, 2.404, -14.757], [4.335, 3.25, -14.749], [5.97, 0.029, -14.737], [1.159, 1.551, -14.738], [5.102, 5.673, -14.733], [0.349, 7.25, -14.718], [1.968, 4.055, -14.698], [2.731, 6.44, -14.646], [5.985, 4.039, -13.451], [2.753, 2.375, -13.421], [4.334, 7.308, -13.322], [1.096, 5.645, -13.308], [7.626, 0.756, -13.252], [5.201, 1.754, -12.162], [6.602, 6.342, -12.125], [0.326, 3.205, -12.032], [2.018, 7.973, -11.59], [2.472, 4.118, -11.203], [1.934, 1.914, -9.986], [2.061, 6.178, -9.874], [5.868, 1.326, -9.798], [6.133, 6.784, -9.76], [7.949, 2.018, -8.582], [4.099, 6.035, -8.537], [3.912, 1.955, -8.489], [0.058, 6.066, -8.49], [-0.004, 4.016, -7.128], [4.013, 4.002, -7.13], [0.038, 0.051, -7.076], [3.997, 8.009, -7.051], [6.036, 0.004, -5.668], [6.02, 4.011, -5.69], [2.01, 0.002, -5.628], [2.005, 4.013, -5.688], [6.022, 6.022, -4.256], [6.022, 2.007, -4.256], [2.007, 6.022, -4.256], [2.007, 2.007, -4.256], [0.0, 6.022, -2.844], [0.0, 2.007, -2.844], [4.015, 6.022, -2.844], [4.015, 2.007, -2.844], [0.0, 0.0, -1.422], [0.0, 4.015, -1.422], [4.015, 0.0, -1.422], [4.015, 4.015, -1.422], [6.022, 0.0, 0.0], [6.022, 4.015, 0.0], [2.007, 0.0, 0.0], [2.007, 4.015, 0.0], [6.022, 6.022, 1.411], [6.022, 2.007, 1.411], [2.007, 6.022, 1.411], [2.007, 2.007, 1.411], [0.0, 6.022, 2.822], [0.0, 2.007, 2.822], [4.015, 6.022, 2.822], [4.015, 2.007, 2.822], [0.0, 0.0, 4.245], [0.0, 4.015, 4.245], [4.015, 0.0, 4.245], [4.015, 4.015, 4.245], [6.02, -0.022, 5.723], [6.021, 4.041, 5.702], [2.009, -0.022, 5.655], [2.011, 4.03, 5.677], [1.984, 1.988, 7.004], [5.994, 2.027, 7.059], [2.053, 6.036, 7.088], [5.921, 6.009, 7.165], [8.027, 5.982, 8.451], [3.947, 1.872, 8.47], [0.032, 1.944, 8.589], [3.961, 6.02, 8.703], [3.318, 3.937, 9.76], [0.739, 4.151, 9.797], [0.581, 7.716, 9.99], [3.384, 7.728, 10.456], [5.892, 2.01, 10.494], [1.697, 1.864, 11.337], [6.93, 0.021, 12.108], [7.942, 4.142, 12.125], [4.209, 3.228, 12.229], [3.121, 6.439, 12.687], [5.625, 5.512, 13.638], [4.02, 0.765, 13.858], [0.806, 7.169, 13.979], [7.202, 2.264, 14.028], [2.278, 3.998, 14.048], [7.156, 6.306, 15.162], [6.346, 3.963, 15.158], [4.865, 7.153, 15.166], [4.043, 4.773, 15.202], [3.19, 2.354, 15.245], [5.565, 1.52, 15.257], [2.426, -0.014, 15.28], [8.018, 0.7, 15.309], [0.711, 3.138, 15.323], [1.517, 5.587, 15.344], [3.212, 6.363, 16.552], [4.784, 3.152, 16.586], [1.587, 1.542, 16.595], [6.386, 7.942, 16.591], [7.961, 4.755, 16.609], [0.764, 3.154, 17.928], [5.587, 1.532, 17.914], [2.389, 7.946, 17.91], [7.184, 6.359, 17.926], [3.981, 4.766, 17.901], [4.781, 7.154, 17.911], [1.584, 5.567, 17.904], [6.372, 3.948, 17.924], [3.191, 2.349, 17.922], [7.997, 0.736, 17.924], [5.583, 5.552, 19.251], [2.378, 3.954, 19.24], [7.193, 2.338, 19.247], [3.984, 0.732, 19.245], [0.776, 7.158, 19.244], [6.391, 3.947, 20.578], [3.178, 2.344, 20.571], [7.996, 0.734, 20.574], [4.781, 7.159, 20.579], [1.575, 5.557, 20.576], [2.378, 7.963, 20.577], [7.195, 6.358, 20.577], [3.978, 4.754, 20.58], [0.772, 3.148, 20.573], [5.587, 1.539, 20.575], [3.18, 6.356, 21.914], [8.001, 4.75, 21.904], [4.784, 3.142, 21.903], [1.577, 1.539, 21.9], [6.387, 7.957, 21.903], [3.993, 4.75, 23.247], [0.782, 3.149, 23.233], [5.57, 1.531, 23.235], [2.375, 7.968, 23.242], [7.19, 6.354, 23.233], [7.996, 0.733, 23.222], [4.787, 7.158, 23.249], [1.573, 5.559, 23.245], [6.392, 3.944, 23.233], [3.179, 2.349, 23.243]]}, "structure_relaxed_in_r2scan": {"lattice_angstrom": [[8.029, 0.0, 0.0], [0.0, 8.029, 0.0], [-2.795, 2.298, 40.275]], "species": ["Er", "Er", "Er", "Er", "Er", "H", "H", "H", "H", "H", "H", "H", "H", "H", "H", "Er", "Er", "Er", "Er", "Er", "As", "As", "As", "As", "As", "Al", "Al", "Al", "Al", "As", "As", "As", "As", "Ga", "Ga", "Ga", "Ga", "As", "As", "As", "As", "Al", "Al", "Al", "Al", "As", "As", "As", "As", "Ga", "Ga", "Ga", "Ga", "As", "As", "As", "As", "Al", "Al", "Al", "Al", "As", "As", "As", "As", "Ga", "Ga", "Ga", "Ga", "As", "As", "As", "As", "Al", "Al", "Al", "Al", "As", "As", "As", "As", "Ga", "Ga", "Ga", "Ga", "Er", "Er", "As", "As", "As", "As", "Er", "Er", "Er", "Er", "Er", "H", "H", "H", "H", "H", "H", "H", "H", "H", "H", "Er", "Er", "Er", "Er", "Er", "H", "H", "H", "H", "H", "H", "H", "H", "H", "H", "Er", "Er", "Er", "Er", "Er", "H", "H", "H", "H", "H", "H", "H", "H", "H", "H", "Er", "Er", "Er", "Er", "Er", "H", "H", "H", "H", "H", "H", "H", "H", "H", "H"], "cartesian_positions_angstrom": [[1.96, 8.053, -16.014], [5.188, 1.639, -15.998], [0.37, 3.24, -15.95], [6.764, 6.461, -15.984], [3.548, 4.863, -15.952], [7.607, 4.879, -14.707], [3.559, 0.809, -14.705], [6.822, 2.415, -14.702], [4.325, 3.279, -14.685], [5.972, 0.045, -14.686], [1.175, 1.55, -14.659], [5.094, 5.672, -14.674], [0.358, 7.261, -14.652], [1.994, 4.081, -14.63], [2.736, 6.453, -14.591], [5.973, 4.059, -13.453], [2.769, 2.405, -13.427], [4.35, 7.335, -13.347], [1.104, 5.657, -13.312], [7.603, 0.772, -13.281], [5.212, 1.763, -12.181], [6.613, 6.361, -12.159], [0.304, 3.217, -12.147], [2.005, 7.981, -11.653], [2.388, 4.073, -11.192], [1.968, 1.887, -9.98], [2.037, 6.186, -9.901], [5.872, 1.304, -9.829], [6.14, 6.784, -9.791], [7.956, 2.005, -8.608], [4.091, 6.028, -8.57], [3.93, 1.952, -8.489], [0.052, 6.052, -8.49], [0.01, 3.994, -7.141], [4.003, 4.007, -7.139], [0.034, 0.043, -7.091], [3.993, 7.998, -7.064], [6.032, -0.001, -5.673], [6.021, 4.012, -5.702], [2.006, -0.001, -5.633], [2.006, 4.014, -5.683], [6.022, 6.022, -4.256], [6.022, 2.007, -4.256], [2.007, 6.022, -4.256], [2.007, 2.007, -4.256], [0.0, 6.022, -2.844], [0.0, 2.007, -2.844], [4.015, 6.022, -2.844], [4.015, 2.007, -2.844], [0.0, 0.0, -1.422], [0.0, 4.015, -1.422], [4.015, 0.0, -1.422], [4.015, 4.015, -1.422], [6.022, 0.0, 0.0], [6.022, 4.015, 0.0], [2.007, 0.0, 0.0], [2.007, 4.015, 0.0], [6.022, 6.022, 1.411], [6.022, 2.007, 1.411], [2.007, 6.022, 1.411], [2.007, 2.007, 1.411], [0.0, 6.022, 2.822], [0.0, 2.007, 2.822], [4.015, 6.022, 2.822], [4.015, 2.007, 2.822], [0.0, 0.0, 4.245], [0.0, 4.015, 4.245], [4.015, 0.0, 4.245], [4.015, 4.015, 4.245], [6.022, 0.009, 5.728], [6.024, 4.075, 5.705], [2.006, -0.002, 5.666], [2.004, 4.035, 5.701], [1.998, 1.995, 7.08], [5.995, 2.067, 7.099], [2.054, 6.059, 7.135], [5.928, 6.046, 7.214], [8.034, 6.045, 8.508], [3.978, 1.941, 8.502], [0.021, 1.962, 8.648], [3.955, 6.108, 8.745], [3.341, 4.001, 9.825], [0.695, 4.175, 9.856], [0.515, 7.752, 10.161], [3.348, 7.705, 10.679], [5.849, 1.92, 10.574], [1.753, 1.975, 11.363], [6.807, -0.029, 12.232], [7.967, 4.172, 12.237], [4.269, 3.208, 12.332], [3.136, 6.356, 12.805], [5.625, 5.47, 13.738], [3.993, 0.735, 13.892], [0.801, 7.152, 13.99], [7.212, 2.224, 14.06], [2.297, 3.943, 14.129], [7.177, 6.29, 15.175], [6.364, 3.927, 15.178], [4.868, 7.129, 15.173], [4.055, 4.727, 15.229], [3.21, 2.31, 15.265], [5.559, 1.488, 15.228], [2.404, -0.053, 15.276], [8.011, 0.663, 15.295], [0.696, 3.12, 15.313], [1.497, 5.556, 15.311], [3.208, 6.34, 16.55], [4.782, 3.13, 16.57], [1.587, 1.511, 16.573], [6.381, 7.927, 16.564], [7.978, 4.73, 16.604], [0.771, 3.127, 17.881], [5.583, 1.508, 17.865], [2.391, 7.936, 17.851], [7.183, 6.343, 17.867], [3.998, 4.737, 17.862], [4.784, 7.135, 17.855], [1.578, 5.549, 17.853], [6.372, 3.934, 17.876], [3.19, 2.322, 17.874], [7.996, 0.712, 17.866], [5.582, 5.535, 19.161], [2.379, 3.938, 19.143], [7.195, 2.322, 19.138], [3.984, 0.716, 19.155], [0.774, 7.144, 19.132], [6.393, 3.93, 20.448], [3.184, 2.33, 20.437], [7.998, 0.714, 20.446], [4.792, 7.144, 20.452], [1.568, 5.552, 20.452], [2.364, 7.946, 20.452], [7.202, 6.348, 20.455], [3.986, 4.735, 20.449], [0.767, 3.137, 20.44], [5.589, 1.522, 20.443], [3.183, 6.344, 21.749], [7.999, 4.736, 21.758], [4.785, 3.131, 21.749], [1.576, 1.536, 21.741], [6.386, 7.946, 21.756], [4.004, 4.741, 23.039], [0.778, 3.131, 23.027], [5.572, 1.524, 23.034], [2.367, 7.954, 23.024], [7.195, 6.35, 23.027], [7.999, 0.719, 23.014], [4.789, 7.137, 23.045], [1.571, 5.561, 23.027], [6.386, 3.93, 23.032], [3.181, 2.337, 23.033]]}}], "notes_on_the_results": {"notes": ["in cell 1 the two interfaces together are rich in the semiconductor's anions, as the search could choose among a face's endings and add atoms; a real contact with fewer to draw on could have another barrier", "in its cell the two crystals have mixed, so the interface isn't abrupt: the barrier there is that of the mixed layer found, and not of the contact's own crystal and face, and the interface energy includes the heat of that reaction, as far as this thin cell and short search let it go", "the search could add or remove atoms at the chemical potentials given, as if from a reservoir, and the interface energy includes what that gained; had the two crystals been their only source, with pure elements left over or the alloy's proportions shifted, the same cells would give 1.29 J/m², or less if those elements reacted in turn", "along (001) this ordered alloy is a stack of pure planes, and the search tried only three of each face's four endings, so which parent compound's layer meets the contact, and a surplus of up to a plane, may come from that limit or from only a slight preference"]}, "run_times": ["structure search with the learned potential PET-MAD (151 atoms): 995 s on 16 vCPUs (AMD EPYC).", "r²SCAN relaxation in our DFT code (151 atoms): 171 s on 16 vCPUs (Intel Xeon).", "r²SCAN single point in our DFT code (151 atoms): 713 s on 16 vCPUs (AMD EPYC)."]}